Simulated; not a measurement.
{"formula": "LaCH", "space_group": "C2/m", "property": "plasma frequency and Fermi velocity", "method": {"name": "r²SCAN", "program": "The DFT code and BoltzTraP2 26.3.1", "known_error": "In our tests on 28 metals, its plasma frequencies missed the measured ones by 13% in the median and were mostly too high, most of all in the magnets Fe and FeSn, at 1.7 and 2.6 times the measured."}, "notes": ["BoltzTraP2 interpolated the bands from 580 irreducible k-points. The sums over the Fermi surface are at 300 K, without spin–orbit coupling. The plasma frequency is Drude's, unscreened. All electrons are taken to have one mean free path λ, which isn't calculated. Correlations that make electrons heavier are left out."], "structure": {"cell": {"a": 7.302, "b": 4.012, "c": 6.694, "beta": 94.98}, "sites": [["La", "4i", 0.1485, 0, 0.2447], ["C", "4i", 0.4311, 0, 0.0558], ["H", "4i", 0.1864, 0, 0.611]], "relaxed_in": "r²SCAN", "starting_structure": "a calculated one from the Open Quantum Materials Database"}, "values": {"plasma_frequency_eV": 3.02, "rms_fermi_velocity_1e5_m_per_s": 4.42, "resistivity_times_mean_free_path_1e-16_ohm_m2": 25.9, "lowest_plasma_frequency_eV": 2.01, "highest_plasma_frequency_eV": 3.98, "resistivity_times_mean_free_path_along_best_axis_1e-16_ohm_m2": 16.7, "resistivity_times_mean_free_path_along_worst_axis_1e-16_ohm_m2": 46.2}, "ground_state": {"method": "r²SCAN", "program": "dft", "energy_above_hull_meV_per_atom": 0, "magnetic_order": "none"}, "notes_on_the_results": {"notes": ["The plasma frequency is 3.98 eV along a, 2.74 along b and 2.01 normal to the ab plane, with a root mean square of 3.02. On their own k-mesh, these sums have 0.29 states per eV and atom at the Fermi level.", "The resistivity times λ is 16.7 × 10⁻¹⁶ Ω m² at 2° from the normal to the bc plane, 29.4 along b and 46.2 at 2° from c, with a harmonic mean of 25.9."]}, "run_times": {"this_property": ["r²SCAN single point with band energies (6 atoms, 500 k-points, bands at 218 k-points): 18 s on 4 vCPUs (Intel Xeon).", "r²SCAN single point with band energies, 2 runs (6 atoms, 500 k-points): 8 s (bands at 580 k-points) and 14 s (bands at 320 k-points) on 16 vCPUs (Intel Xeon).", "BoltzTraP2, band interpolation and Boltzmann transport, 2 runs (6 atoms, 3 bands): 7 s (218 irreducible k-points) and 10 s (580 irreducible k-points) on 4 vCPUs (Intel Xeon).", "Together these used 8.2 vCPU-minutes."]}}